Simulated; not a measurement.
{"formula": "K2PdICl3", "space_group": "Amm2", "property": "refractive index and optical absorption", "method": {"name": "r²SCAN+rVV10 by independent particles, moved to HSE06's gap, without excitons, local fields, phonons or spin–orbit coupling", "program": "dft", "known_error": "In our tests on 54 crystals with direct gaps over 1.2 eV, it missed the refractive index measured below the gap by 3% on average, while Abbe numbers were about a quarter too high, and absorption near the edge was often only half the measured."}, "notes": ["The onsets share the error of HSE06's gap. We have no test on such crystals, and in our tests on nine compounds of Pd, Pt or Ir without moments, none an oxide, fluoride or chloride, HSE06 missed the measured gap by 0.3 eV on average, either way.", "Coordinates of k are in the reciprocal axes of the conventional cell."], "caution": "Some of these results are doubtful; see the notes after them.", "values": {"refractive_index_at_long_wavelengths": 1.87, "electronic_permittivity": 3.51, "refractive_index_at_589_nm": 1.97, "refractive_index_at_589_nm_by_polarisation": {"along a": 1.71, "along b": 2.04, "along c": 2.14}, "birefringence_at_long_wavelengths": 0.33, "birefringence_at_589_nm": 0.429, "abbe_number": null, "onset_of_direct_absorption_at_1_per_μm_eV": 2.75, "onset_above_band_gap_eV": 0.95, "onset_of_direct_absorption_at_10_per_μm_eV": 3.24, "direct_absorption_at_589_nm_per_μm": 0.012, "efficiency_of_an_ideal_solar_cell_0.5_μm_thick_by_direct_absorption_percent": 5.2}, "structure": {"cell": {"a": 4.161, "b": 10.949, "c": 9.302}, "sites": [["K", "4d", 0, 0.2237, 0], ["Pd", "2b", 0.5, 0, 0.2574], ["I", "2b", 0.5, 0, 0.5356], ["Cl", "2b", 0.5, 0, 0.0016], ["Cl", "4e", 0.5, 0.2115, 0.2557]], "relaxed_in": "r²SCAN+rVV10", "starting_structure": "a calculated one, made by putting other elements into a structure from the Materials Project or the Crystallography Open Database and relaxing it with the learned potential PET-OMat"}, "ground_state": {"method": "r²SCAN+rVV10", "program": "dft", "energy_above_hull_meV_per_atom": 35, "magnetic_order": "none"}, "notes_on_the_results": {"notes": ["Every transition is moved up by 0.92 eV, which makes the least direct gap 1.81 eV, as in HSE06. That is also its band gap, to within 0.02 eV.", "The transition across r²SCAN+rVV10's least direct gap, at the zone-boundary point k = (0, 1, 0), is forbidden or nearly so: its Kane energy 2|p|²/m is under 0.01 eV. The first transition at that point whose mean Kane energy is 1 eV or more lies 2.09 eV higher.", "Direct absorption that is under 1 per μm, but can still matter in a thick piece, begins at the least direct gap of 1.81 eV.", "Some polarisation reaches 1 per μm at 2.68 eV, and at 5.09 eV all of them do, a spread of 2.41 eV. By axis, it is first reached at 5.03 eV along a, 2.68 eV along b and 2.89 eV along c.", "Up to 9 eV, the mean ε₂, smoothed by 0.1 eV, has peaks of 1.6 at 3.3 eV, 4.1 at 4.2 eV and 2.8 at 5.8 eV.", "Light of 589 nm lies above the direct gap, so the index there is the real part of a complex one, which we haven't tested and which can change fast with the wavelength. The mean index rises by 0.1011 from 656 to 486 nm, for an Abbe number of 9.6, which doesn't count, since the crystal absorbs at or near those wavelengths.", "Sunlight (AM1.5G) offers 19.7 mA/cm² above the band gap of 1.80 eV, of which a film 500 nm thick on a mirror, with no reflection at its front, absorbs 3.9. With only the radiative loss of a perfect absorber with that gap, a film's efficiency would be 5.2%. That is as uncertain as the absorption near the edge.", "The shift exceeds the gap that it corrects, so the strength of the absorption near the edge is uncertain. If p, d or f levels of I form a band edge, spin–orbit coupling mixes them, which can brighten a weak or forbidden transition, though not one that parity forbids, and can shrink the spread between polarisations.", "Spin–orbit coupling, which is left out, narrows the band gap by 0.09 eV, but hardly changes the least direct one.", "The remaining notes are on the crystal's structure and ground state.", "In our tests on compounds of Rh, Ir, Pd, Pt or Au with oxygen or a halogen, so narrow a gap in r²SCAN+rVV10 was typically 45 to 65% narrower than HSE06's, which may itself be too wide."]}, "run_times": {"this_property": ["HSE06 single point with band energies (7 atoms, 105 k-points, bands at 6 k-points): 30 s on 16 vCPUs (Intel Xeon).", "r²SCAN+rVV10 single point with independent-particle optics (7 atoms, 168 k-points, 84-point k-mesh for the optics, 80 bands, k·p interpolation between the k-points): 65 s on 4 vCPUs (Intel Xeon).", "r²SCAN+rVV10 single point with independent-particle optics (7 atoms, 168 k-points, 1 k-point for the optics, 17 empty bands): 39 s on 4 vCPUs (Intel Xeon).", "Together these used 15 vCPU-minutes."]}}